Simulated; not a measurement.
{"formula": "Li(H2SeO3)(HSeO3)", "space_group": "Pc", "property": "relaxed structure and ground state", "method": {"name": "MS2", "program": "VASP 6.6.1", "in_general": "The crystal is relaxed with density functional theory in VASP, a plane-wave PAW code, using MS2, a meta-GGA functional, with spin. DFT starts from a learned potential's guess (PET-MAD or PET-OMat) where that lies near the starting structure, and from the starting structure too where the guess goes far. A few collinear magnetic orders are tried wherever a moment survives, and the relaxation keeps the starting symmetry unless such an order lowers it. All this is at 0 K, for perfectly ordered crystals, without zero-point energy, spin–orbit coupling, a Hubbard U or long-range dispersion forces. VASP gives the energies, forces and stresses, and our own optimiser moves the atoms and the cell, with the stress corrected for the finite cutoff. In our tests, runs on one structure settled in states up to 0.17 eV per atom apart, and volumes were up to 8% too small."}, "structure": {"cell": {"a": 5.481, "b": 8.073, "c": 7.165, "beta": 123.1}, "sites": [["Li", "2a", 0, 0.2294, 0], ["H", "2a", -0.0106, 0.3932, 0.5979], ["H", "2a", 0.495, 0.2221, 0.5683], ["H", "2a", 0.8916, 0.1544, 0.327], ["Se", "2a", 0.3282, 0.0993, 0.7819], ["Se", "2a", 0.6018, 0.3913, 0.2232], ["O", "2a", 0.0744, 0.0249, 0.5284], ["O", "2a", 0.1708, 0.2687, 0.8113], ["O", "2a", 0.4078, 0.2878, 0.2978], ["O", "2a", 0.579, 0.202, 0.7278], ["O", "2a", 0.8047, 0.2318, 0.1952], ["O", "2a", 0.8885, 0.4791, 0.4772]], "relaxed_in": "MS2", "starting_structure": "a measured one, of the deuterated compound, from the Crystallography Open Database", "before_relaxation": {"space_group": "Pc", "cell": {"a": 5.447, "b": 7.903, "c": 7.148, "beta": 122.41}, "sites": [["Li", "2a", 0, 0.2433, 0], ["H", "2a", 0.0133, 0.3876, 0.6077], ["H", "2a", 0.4988, 0.2275, 0.5542], ["H", "2a", 0.9005, 0.1484, 0.3247], ["Se", "2a", 0.3295, 0.1008, 0.7674], ["Se", "2a", 0.6189, 0.3946, 0.2291], ["O", "2a", 0.0779, 0.0248, 0.519], ["O", "2a", 0.1717, 0.2737, 0.7975], ["O", "2a", 0.4168, 0.2912, 0.299], ["O", "2a", 0.5755, 0.2012, 0.7121], ["O", "2a", 0.8042, 0.2299, 0.1921], ["O", "2a", 0.9005, 0.4781, 0.4757]]}}, "values": {"volume_Å3_per_atom": 11.07, "density_g_per_cm3": 3.3, "formation_energy_eV_per_atom": -1.055, "band_gap_eV": 4.64, "least_direct_gap_eV": 4.7, "magnetic_order": "none"}, "measured": ["Measured at an unlisted temperature: a = 5.447 Å, b = 7.903 Å, c = 7.148 Å and β = 122.41° (Liminga and Tellgren, Acta Crystallographica B 38, 1551, 1982; COD 2107041). That crystal had deuterium in place of hydrogen. The relaxed volume is 2.2% larger. In the measured cell, the relaxed fractional coordinates put every atom within 0.13 Å of its measured place."], "notes_on_the_results": {"notes": ["Relaxed Li(H₂SeO₃)(HSeO₃): space group Pc, 24 atoms in the primitive cell, 11.07 Å³ per atom, 3.30 g/cm³", "Neighbours: Li has 6 O at 2.05 to 2.41 Å [LiO₆ octahedron, uneven bonds, angles 81 to 95°]. H1 and H3 have 1 O at 1.01 Å, and face 1 O at 1.61 to 1.64 Å (O–H···O 170 to 174°). H2 has 1 O at 0.98 Å, and faces 1 O at 1.80 Å (O–H···O 168°). Se1 and Se2 have 3 O at 1.65 to 1.82 Å [SeO₃ trigonal pyramid]. O1 and O2 have 1 H at 1.61 to 1.64 Å on another atom, 1 Se at 1.68 to 1.69 Å and 1 Li at 2.05 to 2.08 Å. O3 has 1 Se at 1.65 Å and 1 Li at 2.14 Å. O4 and O5 have 1 H at 0.98 to 1.01 Å, 1 Se at 1.78 to 1.82 Å and 1 Li at 2.06 to 2.18 Å. O6 has 1 H at 1.01 Å, 1 Se at 1.78 Å and 1 Li at 2.41 Å.", "Formation energy: −1.055 eV per atom, from bcc Li (space group Im-3m), H₂ molecules, trigonal Se (space group P3_121) and O₂ molecules.", "Magnetism: no moments survive from a start with parallel spins.", "Band gap (MS2): 4.64 eV, indirect, from the zone-boundary point k = (0.5, 0, 0) to the zone-boundary point k = (0.5, 0.5, 0). The least direct gap is 4.70 eV, at the zone-boundary point k = (0.5, 0.5, 0). Here k is in the reciprocal axes of the conventional cell."]}, "run_times": {"this_calculation": ["The learned potential PET-MAD, first guess at the structure, which DFT may not use (24 atoms): 11 s on 4 vCPUs (Intel Xeon).", "VASP, MS2 single point (24 atoms, 20 k-points, spin-polarised, light settings): 6.2 min on 4 vCPUs (AMD EPYC).", "The learned potential PET-OMat, finite-difference Hessian to precondition DFT's relaxation, 3 runs (24 atoms): 12 to 15 s each on 4 vCPUs, summing to 39 s.", "VASP, MS2 relaxation, 3 runs (24 atoms): from 4.9 min (20 k-points, 4 steps) to 8.7 min (20 k-points, 6 steps) on 16 vCPUs (AMD EPYC), summing to 21 min.", "VASP, MS2 single point with band energies (24 atoms, 40 k-points, bands at 156 k-points): 13 min on 16 vCPUs (AMD EPYC).", "Together these used 9.6 vCPU-hours."]}}